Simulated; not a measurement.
{"series": "Core levels of the products of the adsorption of the monoaminosilanes on bare Rh(111)", "what_changes": "the amino group", "about": "These values are gathered from the members' own records, and the series may have further members that aren't given here. A pair of members is compared in the methods that have both. The methods disagree on it if two put it in opposite orders, each by more than any stated margin, and it's otherwise too close to tell if one is within that margin. Signs are counted likewise. A percentage is null where the mean size is within the margin. Agreement between methods doesn't show that they're right.", "quantities": [{"quantity": "Si 2p3/2 binding energy from the Fermi level, in eV", "methods_and_checks": ["Plane-wave PAW DFT in VASP 6.6.1, as the difference of total energies with and without a core hole, corrected on a surface for the hole's periodic images. Each functional takes the same structure, which r²SCAN+rVV10 in our DFT code relaxed, mostly from a learned potential's proposal. Each element's binding energies are tied to one measured line, so the functionals' agreement on their size shows little, and it's their changes between members that test them. The runs have a frozen core, and on our test molecules r²SCAN's 2p shifts of Al, Si, P and S were on average 6 to 7% larger than all-electron PySCF's, by up to 0.6 eV, and some metals' were off by as large a share or more. A small shift whose initial- and final-state parts nearly cancel can be off by a larger one. A member with unlike atoms of an element gives the sort that its note names. Unless the quantity names an element, that atom can be of another element from one member to the next, as the one that binds comes first. Outside metals each face has its own zero, its vacuum level, so a change of binding energy between faces includes that of their potentials, and spectra wouldn't show it as it stands. Members can differ in their site and coverage, and their own records have the known errors."], "members": [{"member": "SiH3(NMe2)", "note": "2p3/2 of Si in C2H6NSi, bonded to N, and to 3 Rh of the surface; its sort is unchecked against measurements", "r²SCAN": 99.34, "RPBE": 99.4, "PBEsol": 99.48}, {"member": "SiH3(NEt2)", "note": "2p3/2 of Si in C4H10NSi, bonded to N, and to 3 Rh of the surface; its sort is unchecked against measurements", "r²SCAN": 99.34, "RPBE": 99.4, "PBEsol": 99.48}, {"member": "SiH3(NiPr2)", "note": "2p3/2 of Si in C6H14NSi, bonded to N, and to 3 Rh of the surface; its sort is unchecked against measurements", "r²SCAN": 99.3, "RPBE": 99.36, "PBEsol": 99.45}, {"member": "SiH3(NSi2H6)", "note": "2p3/2 of Si in H3NSi3, bonded to H and N, and to 3 Rh of the surface; its sort is unchecked against measurements", "r²SCAN": 99.63, "RPBE": 99.68, "PBEsol": 99.74}], "agreement": {"margin": 0.1, "all methods": {"on_each_member's_sign": {"agree": 4, "disagree": 0}, "on_each_pair's_order": {"agree": 3, "disagree": 0, "too_close_to_tell": 3}}, "RPBE against r²SCAN": {"on_each_member's_sign": {"agree": 4, "disagree": 0}, "on_each_pair's_order": {"agree": 3, "disagree": 0, "too_close_to_tell": 3}, "mean_difference": 0.0575, "mean_absolute_difference_as_percent_of_the_mean_size": 0.1, "mean_absolute_difference_in_changes_between_members_as_percent_of_their_mean_size": 3.0}, "PBEsol against r²SCAN": {"on_each_member's_sign": {"agree": 4, "disagree": 0}, "on_each_pair's_order": {"agree": 3, "disagree": 0, "too_close_to_tell": 3}, "mean_difference": 0.135, "mean_absolute_difference_as_percent_of_the_mean_size": 0.1, "mean_absolute_difference_in_changes_between_members_as_percent_of_their_mean_size": 12.1}}}, {"quantity": "shift of the named atom's line from the free molecule's, in eV", "methods_and_checks": ["Plane-wave PAW DFT in VASP 6.6.1, as the difference of total energies with and without a core hole, corrected on a surface for the hole's periodic images. Each functional takes the same structure, which r²SCAN+rVV10 in our DFT code relaxed, mostly from a learned potential's proposal. Each element's binding energies are tied to one measured line, so the functionals' agreement on their size shows little, and it's their changes between members that test them. The runs have a frozen core, and on our test molecules r²SCAN's 2p shifts of Al, Si, P and S were on average 6 to 7% larger than all-electron PySCF's, by up to 0.6 eV, and some metals' were off by as large a share or more. A small shift whose initial- and final-state parts nearly cancel can be off by a larger one. A member with unlike atoms of an element gives the sort that its note names. Unless the quantity names an element, that atom can be of another element from one member to the next, as the one that binds comes first. Outside metals each face has its own zero, its vacuum level, so a change of binding energy between faces includes that of their potentials, and spectra wouldn't show it as it stands. Members can differ in their site and coverage, and their own records have the known errors."], "members": [{"member": "SiH3(NMe2)", "note": "2p3/2 of Si in C2H6NSi, bonded to N, and to 3 Rh of the surface; counted from free SiH3(NMe2)'s Si bonded to 3 H and N; its sort is unchecked against measurements", "r²SCAN": -2.23, "RPBE": -2.29, "PBEsol": -1.91}, {"member": "SiH3(NEt2)", "note": "2p3/2 of Si in C4H10NSi, bonded to N, and to 3 Rh of the surface; counted from free SiH3(NEt2)'s Si bonded to 3 H and N; its sort is unchecked against measurements", "r²SCAN": -2.07, "RPBE": -2.12, "PBEsol": -1.74}, {"member": "SiH3(NiPr2)", "note": "2p3/2 of Si in C6H14NSi, bonded to N, and to 3 Rh of the surface; counted from free SiH3(NiPr2)'s Si bonded to 3 H and N; its sort is unchecked against measurements", "r²SCAN": -1.98, "RPBE": -2.02, "PBEsol": -1.65}, {"member": "SiH3(NSi2H6)", "note": "2p3/2 of Si in H3NSi3, bonded to H and N, and to 3 Rh of the surface; counted from free SiH3(NSi2H6)'s Si bonded to 3 H and N; its sort is unchecked against measurements", "r²SCAN": -2.39, "RPBE": -2.43, "PBEsol": -2.08}], "agreement": {"margin": 0.1, "all methods": {"on_each_member's_sign": {"agree": 4, "disagree": 0}, "on_each_pair's_order": {"agree": 5, "disagree": 0, "too_close_to_tell": 1}}, "RPBE against r²SCAN": {"on_each_member's_sign": {"agree": 4, "disagree": 0}, "on_each_pair's_order": {"agree": 5, "disagree": 0, "too_close_to_tell": 1}, "mean_difference": -0.0475, "mean_absolute_difference_as_percent_of_the_mean_size": 2.2, "mean_absolute_difference_in_changes_between_members_as_percent_of_their_mean_size": 5.0}, "PBEsol against r²SCAN": {"on_each_member's_sign": {"agree": 4, "disagree": 0}, "on_each_pair's_order": {"agree": 5, "disagree": 0, "too_close_to_tell": 1}, "mean_difference": 0.323, "mean_absolute_difference_as_percent_of_the_mean_size": 14.9, "mean_absolute_difference_in_changes_between_members_as_percent_of_their_mean_size": 5.0}}}, {"quantity": "N 1s binding energy from the Fermi level, in eV", "methods_and_checks": ["Plane-wave PAW DFT in VASP 6.6.1, as the difference of total energies with and without a core hole, corrected on a surface for the hole's periodic images. Each functional takes the same structure, which r²SCAN+rVV10 in our DFT code relaxed, mostly from a learned potential's proposal. Each element's binding energies are tied to one measured line, so the functionals' agreement on their size shows little, and it's their changes between members that test them. The runs have a frozen core, and on our test molecules r²SCAN's 2p shifts of Al, Si, P and S were on average 6 to 7% larger than all-electron PySCF's, by up to 0.6 eV, and some metals' were off by as large a share or more. A small shift whose initial- and final-state parts nearly cancel can be off by a larger one. A member with unlike atoms of an element gives the sort that its note names. Unless the quantity names an element, that atom can be of another element from one member to the next, as the one that binds comes first. Outside metals each face has its own zero, its vacuum level, so a change of binding energy between faces includes that of their potentials, and spectra wouldn't show it as it stands. Members can differ in their site and coverage, and their own records have the known errors."], "members": [{"member": "SiH3(NMe2)", "note": "1s of N in C2H6NSi, bonded to 2 C and Si; its sort is unchecked against measurements", "r²SCAN": 398.31, "RPBE": 398.37, "PBEsol": 398.45}, {"member": "SiH3(NEt2)", "note": "1s of N in C4H10NSi, bonded to 2 C and Si; its sort is unchecked against measurements", "r²SCAN": 398.06, "RPBE": 398.11, "PBEsol": 398.19}, {"member": "SiH3(NiPr2)", "note": "1s of N in C6H14NSi, bonded to 2 C and Si; its sort is unchecked against measurements", "r²SCAN": 397.83, "RPBE": 397.89, "PBEsol": 397.98}, {"member": "SiH3(NSi2H6)", "note": "1s of N in H3NSi3, bonded to 3 Si, and to Rh of the surface; its sort is unchecked against measurements", "r²SCAN": 397.03, "RPBE": 397.08, "PBEsol": 397.26}], "agreement": {"margin": 0.1, "all methods": {"on_each_member's_sign": {"agree": 4, "disagree": 0}, "on_each_pair's_order": {"agree": 6, "disagree": 0}}, "RPBE against r²SCAN": {"on_each_member's_sign": {"agree": 4, "disagree": 0}, "on_each_pair's_order": {"agree": 6, "disagree": 0}, "mean_difference": 0.055, "mean_absolute_difference_as_percent_of_the_mean_size": 0.0, "mean_absolute_difference_in_changes_between_members_as_percent_of_their_mean_size": 1.0}, "PBEsol against r²SCAN": {"on_each_member's_sign": {"agree": 4, "disagree": 0}, "on_each_pair's_order": {"agree": 6, "disagree": 0}, "mean_difference": 0.163, "mean_absolute_difference_as_percent_of_the_mean_size": 0.0, "mean_absolute_difference_in_changes_between_members_as_percent_of_their_mean_size": 7.6}}}, {"quantity": "C 1s binding energy from the Fermi level, in eV", "methods_and_checks": ["Plane-wave PAW DFT in VASP 6.6.1, as the difference of total energies with and without a core hole, corrected on a surface for the hole's periodic images. Each functional takes the same structure, which r²SCAN+rVV10 in our DFT code relaxed, mostly from a learned potential's proposal. Each element's binding energies are tied to one measured line, so the functionals' agreement on their size shows little, and it's their changes between members that test them. The runs have a frozen core, and on our test molecules r²SCAN's 2p shifts of Al, Si, P and S were on average 6 to 7% larger than all-electron PySCF's, by up to 0.6 eV, and some metals' were off by as large a share or more. A small shift whose initial- and final-state parts nearly cancel can be off by a larger one. A member with unlike atoms of an element gives the sort that its note names. Unless the quantity names an element, that atom can be of another element from one member to the next, as the one that binds comes first. Outside metals each face has its own zero, its vacuum level, so a change of binding energy between faces includes that of their potentials, and spectra wouldn't show it as it stands. Members can differ in their site and coverage, and their own records have the known errors."], "members": [{"member": "SiH3(NMe2)", "note": "1s of C in C2H6NSi, bonded to 3 H and N; its own record has a doubt; its sort is unchecked against measurements. With a hole in every cell the work function is under 2 eV, so the species probably draws too many electrons.", "r²SCAN": 285.81, "RPBE": 285.86, "PBEsol": 285.73}, {"member": "SiH3(NEt2)", "note": "1s of C in C4H10NSi, bonded to 2 H, N and C; its own record has a doubt; its sort is unchecked against measurements. With a hole in every cell the work function is under 2 eV, so the species probably draws too many electrons.", "r²SCAN": 285.64, "RPBE": 285.67, "PBEsol": 285.6}, {"member": "SiH3(NiPr2)", "note": "1s of C in C6H14NSi, bonded to H, N and 2 C; its own record has a doubt; its sort is unchecked against measurements. With a hole in every cell the work function is under 2 eV, so the species probably draws too many electrons.", "r²SCAN": 285.85, "RPBE": 285.88, "PBEsol": 285.83}], "agreement": {"margin": 0.1, "all methods": {"on_each_member's_sign": {"agree": 3, "disagree": 0}, "on_each_pair's_order": {"agree": 2, "disagree": 0, "too_close_to_tell": 1}}, "RPBE against r²SCAN": {"on_each_member's_sign": {"agree": 3, "disagree": 0}, "on_each_pair's_order": {"agree": 2, "disagree": 0, "too_close_to_tell": 1}, "mean_difference": 0.0367, "mean_absolute_difference_as_percent_of_the_mean_size": 0.0, "mean_absolute_difference_in_changes_between_members_as_percent_of_their_mean_size": 9.5}, "PBEsol against r²SCAN": {"on_each_member's_sign": {"agree": 3, "disagree": 0}, "on_each_pair's_order": {"agree": 2, "disagree": 0, "too_close_to_tell": 1}, "mean_difference": -0.0467, "mean_absolute_difference_as_percent_of_the_mean_size": 0.0, "mean_absolute_difference_in_changes_between_members_as_percent_of_their_mean_size": 28.6}}}, {"quantity": "shift from the substrate's own line, of a surface atom that the species has changed, in eV", "methods_and_checks": ["Plane-wave PAW DFT in VASP 6.6.1, as the difference of total energies with and without a core hole, corrected on a surface for the hole's periodic images. Each functional takes the same structure, which r²SCAN+rVV10 in our DFT code relaxed, mostly from a learned potential's proposal. Each element's binding energies are tied to one measured line, so the functionals' agreement on their size shows little, and it's their changes between members that test them. The runs have a frozen core, and on our test molecules r²SCAN's 2p shifts of Al, Si, P and S were on average 6 to 7% larger than all-electron PySCF's, by up to 0.6 eV, and some metals' were off by as large a share or more. A small shift whose initial- and final-state parts nearly cancel can be off by a larger one. A member with unlike atoms of an element gives the sort that its note names. Unless the quantity names an element, that atom can be of another element from one member to the next, as the one that binds comes first. Outside metals each face has its own zero, its vacuum level, so a change of binding energy between faces includes that of their potentials, and spectra wouldn't show it as it stands. Members can differ in their site and coverage, and their own records have the known errors."], "members": [{"member": "SiH3(NMe2)", "note": "3d5/2 of surface Rh bonded to H and 9 Rh, and to Si of the species; its sort is unchecked against measurements", "r²SCAN": -0.17, "RPBE": -0.19, "PBEsol": -0.23}, {"member": "SiH3(NEt2)", "note": "3d5/2 of surface Rh bonded to H and 9 Rh, and to Si of the species; its sort is unchecked against measurements", "r²SCAN": -0.18, "RPBE": -0.21, "PBEsol": -0.24}, {"member": "SiH3(NiPr2)", "note": "3d5/2 of surface Rh bonded to H and 9 Rh, and to Si of the species; its sort is unchecked against measurements", "r²SCAN": -0.2, "RPBE": -0.22, "PBEsol": -0.26}, {"member": "SiH3(NSi2H6)", "note": "3d5/2 of surface Rh bonded to 9 Rh, and to N and 3 Si of the species; its sort is unchecked against measurements", "r²SCAN": 0.17, "RPBE": 0.14, "PBEsol": 0.11}], "agreement": {"margin": 0.1, "all methods": {"on_each_member's_sign": {"agree": 4, "disagree": 0}, "on_each_pair's_order": {"agree": 3, "disagree": 0, "too_close_to_tell": 3}}, "RPBE against r²SCAN": {"on_each_member's_sign": {"agree": 4, "disagree": 0}, "on_each_pair's_order": {"agree": 3, "disagree": 0, "too_close_to_tell": 3}, "mean_difference": -0.025, "mean_absolute_difference_as_percent_of_the_mean_size": 13.9, "mean_absolute_difference_in_changes_between_members_as_percent_of_their_mean_size": 3.6}, "PBEsol against r²SCAN": {"on_each_member's_sign": {"agree": 4, "disagree": 0}, "on_each_pair's_order": {"agree": 3, "disagree": 0, "too_close_to_tell": 3}, "mean_difference": -0.06, "mean_absolute_difference_as_percent_of_the_mean_size": 33.3, "mean_absolute_difference_in_changes_between_members_as_percent_of_their_mean_size": 0.0}}}]}